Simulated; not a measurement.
{"formula": "Cu2ZnSiS4", "space_group": "I-42m", "property": "large polarons", "method": {"name": "r²SCAN, by Fröhlich's model and Feynman's solution of it, from the band masses, the Born charges and the vibrations at Γ", "program": "dft", "known_error": "In our tests on six simple semiconductors and halides, the electrons' coupling lay within 20% of the value that follows from measurements in five (listed by Devreese, arXiv:cond-mat/0004497) and was half of it in CuCl (whose measured phonon we took from memory), and holes, edges of d or f bands and compounds of Pb, Bi or Po weren't tested."}, "notes": ["Masses are in electron masses, at the polar phonons' energy from each band edge, and α is the Fröhlich coupling. The model leaves out short-range forces, which can trap a carrier whatever its α.", "The remaining notes are on the crystal's structure and ground state.", "r²SCAN puts Cu's and Ag's filled d levels too high, so such a compound's gap is typically 0.6 to 1.1 eV too narrow, and can close."], "structure": {"cell": {"a": 5.225, "c": 10.486}, "sites": [["Cu", "4d", 0, 0.5, 0.25], ["Zn", "2a", 0, 0, 0], ["Si", "2b", 0, 0, 0.5], ["S", "8i", 0.2333, 0.2333, 0.3772]], "relaxed_in": "r²SCAN", "starting_structure": "a calculated one from the Alexandria database"}, "values": {"electron_frohlich_coupling": 0.357, "electron_polaron_binding_meV": 14, "electron_polaron_mass_m_e": 0.26, "hole_frohlich_coupling": 0.683, "hole_polaron_binding_meV": 27, "hole_polaron_mass_m_e": 1.0, "mean_longitudinal_polar_phonon_meV": 39}, "ground_state": {"method": "r²SCAN", "program": "dft", "energy_above_hull_meV_per_atom": 0, "magnetic_order": "none"}, "notes_on_the_results": {"notes": ["ε∞ is 6.76 and ε₀ is 9.07, and 1/ε∞ − 1/ε₀, as a mean over directions, is 0.0376. The longitudinal polar modes that screen most lie between 24 and 65 meV.", "Electrons, at Γ: the conductivity mass is 0.25, and α uses ⟨√m⟩² = 0.25. Summed over the polar modes, α is 0.36, and with a mean phonon of 40 meV the length √(ħ/2mω) is 19.8 Å. The polaron is bound by 14.2 meV, and its mass is 0.26.", "Holes, at Γ: the conductivity mass is 0.90, and α uses ⟨√m⟩² = 0.87, over 2 bands. Summed over the polar modes, α is 0.68, and with a mean phonon of 39 meV the length √(ħ/2mω) is 10.6 Å. The polaron is bound by 27.1 meV, and its mass is 1.0. By direction and band, the masses run from about 0.31 to 3.9 or more, so one mass stands for them only roughly."]}, "run_times": {"this_property": ["r²SCAN DFPT Γ-point phonons, permittivity and Born charges with their ground state (8 atoms, 5×5×5 k-mesh, further k-points of its own for the field's response): 24 s on 16 vCPUs (AMD EPYC).", "r²SCAN single point with band energies, 3 runs (8 atoms, 75 k-points): from 7 s (bands at 10 k-points) to 16 s (bands at 49 k-points) on 4 vCPUs (AMD EPYC), summing to 32 s.", "Together these used 8.5 vCPU-minutes."]}}